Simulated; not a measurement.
{"material": "Co(0001) on Sr-ended SrSnO₃(010) (orthorhombic perovskite structure)", "family": "metal films on oxides and halides", "design": {"metal": "Co(0001)", "substrate": "SrSnO3(010):Sr"}, "interface": "Co(0001) on Sr-ended SrSnO₃(010) (orthorhombic perovskite structure)", "metal_structure": "hcp", "model": "A clean film on a clean face, at 0 K. It is strained to a common cell with at least six of its atoms to a layer, and never to a smaller one or a multiple of that, even where the two lattices match, so it usually meets the face at many different sites. The work of adhesion is the work to part them, or twice the metal's surface energy if that is less. The contact angle follows from it by the Young–Dupré equation.", "method": "r²SCAN+rVV10 with PAW at 450 eV, in the DFT code. The learned potential PET-MAD searched for the face's reconstruction and the film's placing, and DFT relaxed the lowest that it found, with the ceramic's lower half held and the film's outer layers rigid. There is no dipole correction. Each material's crystal and surface energy, and an insulator's band edges, were calculated once beforehand, and aren't among this design's timed runs.", "check_against_measurements": {"summary": "The work of adhesion was compared with published wetting, mostly read at second hand (Harding 1970, Ogino 1973, Li 1992, Gladkikh 2015, and others). Nearly all is of liquid drops, whose works were divided by 0.78, the median ratio of the liquids' measured tensions to the calculated surface energies. On 46 pairs, changes were 0.73 J/m² off, against 0.84 for predicting none, but changes of substrate alone were no better than predicting none, and Fe, Co and Ni on silica came out about 1 J/m² too low. So the least change is supported only for a change of metal. A single contact angle, fitted to all pairs, does better, at 0.60. Pairs that reacted in the laboratory were left out, though some are allowed here, such as Ti on MgO. The angle was not scored, and the height and the barrier are unchecked. Three pairs that were found later, on Y₂O₃ and BaTiO₃, were missed by 0.4 to 0.6 J/m², and leave those figures nearly as they are. Only 16 of the listed crystals were compared, so the rest are unchecked, as are films of Sb, Bi and compounds.", "properties": {"work of adhesion": {"bar": "missed, with an error in a change of 0.73 J/m² where at most 0.45 was allowed, and 73% of signs right where 80% were needed", "least_change_taken_as_resolved": "0.8 J/m²"}}, "failed": {"a work of adhesion's change between two substrates": "an error in a change of 0.68 J/m², against a bar of 0.45 and 0.60 for predicting no change"}}, "known_limit": "The work to part is the strained film's, while the metal's surface energy is the unstrained one. The contact angle, the cap on the work of adhesion and any interface energy therefore mix the two, and may be biased where the strain changes the film's area by over 5%, as it does in this cell. The size of that bias wasn't calculated.", "warnings": ["This face's ending names its highest atoms, or an ionic crystal's highest cation, which needn't make up its whole outer plane.", "A barrier below about 1 eV may be no barrier at all, since r²SCAN's Fermi level stops near its own conduction edge, which lies up to 0.8 eV below HSE06's.", "The pair was screened for reactions by a potential with no spin, which can miss this metal's."], "work_of_adhesion_J_per_m2": 1.35, "work_to_part_J_per_m2": 1.35, "work_to_part_before_sides_relax_J_per_m2": 2.12, "work_to_part_by_PET_MAD_J_per_m2": 1.16, "given_back_as_sides_relax_J_per_m2": {"film": 0.64, "ceramic": 0.13}, "contact_angle_degrees": 118, "metal_surface_energy_J_per_m2": 2.55, "ceramic_surface_energy_mean_of_both_faces_J_per_m2": 1.5, "first_layer_above_highest_ceramic_atom_angstrom": 2.48, "first_layer_to_nearest_ceramic_atom": {"Co–Sr": {"least_angstrom": 2.99, "mean_angstrom": 3.28, "film_atoms": 20, "film_atoms_near_the_least": 12, "near_means_within_angstrom": 0.35}, "Co–O": {"least_angstrom": 1.88, "mean_angstrom": 3.06, "film_atoms": 20, "film_atoms_near_the_least": 6, "near_means_within_angstrom": 0.35}, "Co–Sn": {"least_angstrom": 3.91, "mean_angstrom": 4.92, "film_atoms": 20, "film_atoms_near_the_least": 6, "near_means_within_angstrom": 0.35}}, "in_the_top_angstrom_of_a_cell_of_the_bare_face": "2 O and 2 Sr", "area_angstrom2": 97.8, "film_principal_strains": [-0.0173, -0.0545], "angle_as_laid_between_film_shortest_in_plane_bond_and_face_shortest_repeat_degrees": 14.0, "k_mesh": [3, 2, 1], "electron_barrier_with_HSE06_edges_eV": 0.17, "ceramic_HSE06_gap_on_its_mesh_eV": 3.64, "barrier_range_over_the_middle_atoms_eV": 0.71, "barrier_definition": "The bulk's HSE06 conduction edge, lined up on the electrostatic potential at the slab's middle atoms, less the slab's r²SCAN+rVV10 Fermi level. The range is the span of those atoms' line-ups. That span is between single sites of a thin, relaxed slab, and isn't the mean's error. In 173 test designs the innermost atoms alone moved the mean by at most about 0.25 eV.", "bulk_HSE06_and_r2SCAN_edges_seconds_on_16_CPUs": 79, "crystals": ["SrSnO₃ is indexed in Pnma, with a = 5.713 Å, b = 8.066 Å, c = 5.703 Å, as DFT relaxed it. It started from the Crystallography Open Database's entry 9014162, which PET-MAD relaxed first."], "structure_relaxed_by_PET_MAD": {"cell_angstrom": [[5.703, 5.713, 0.0], [-11.406, 5.713, 0.0], [0.0, 0.0, 33.897]], "elements": ["Sr", "Sr", "Sr", "Sr", "Sr", "Sr", "O", "O", "O", "O", "O", "O", "O", "O", "O", "O", "O", "O", "Sn", "Sn", "Sn", "Sn", "Sn", "Sn", "O", "O", "O", "O", "O", "O", "Sr", "Sr", "Sr", "Sr", "Sr", "Sr", "O", "O", "O", "O", "O", "O", "O", "O", "O", "O", "O", "O", "Sn", "Sn", "Sn", "Sn", "Sn", "Sn", "O", "O", "O", "O", "O", "O", "Sr", "Sr", "Sr", "Sr", "Sr", "Sr", "O", "O", "O", "O", "O", "O", "O", "O", "O", "O", "O", "O", "Sn", "Sn", "Sn", "Sn", "Sn", "Sn", "O", "O", "O", "O", "O", "O", "Sr", "Sr", "Sr", "Sr", "Sr", "Sr", "O", "O", "O", "O", "O", "O", "O", "O", "O", "O", "O", "O", "Sn", "Sn", "Sn", "Sn", "Sn", "Sn", "O", "O", "O", "O", "O", "O", "Co", "Co", "Co", "Co", "Co", "Co", "Co", "Co", "Co", "Co", "Co", "Co", "Co", "Co", "Co", "Co", "Co", "Co", "Co", "Co", "Co", "Co", "Co", "Co", "Co", "Co", "Co", "Co", "Co", "Co", "Co", "Co", "Co", "Co", "Co", "Co", "Co", "Co", "Co", "Co", "Co", "Co", "Co", "Co", "Co", "Co", "Co", "Co", "Co", "Co", "Co", "Co", "Co", "Co", "Co", "Co", "Co", "Co", "Co", "Co", "Co", "Co", "Co", "Co", "Co", "Co", "Co", "Co", "Co", "Co", "Co", "Co", "Co", "Co", "Co", "Co", "Co", "Co", "Co", "Co"], "positions_angstrom": [[-2.848, 5.601, 19.774], [-8.505, 5.673, 19.657], [2.969, 5.588, 19.77], [-0.134, 8.475, 19.78], [-5.693, 8.529, 19.647], [-0.029, 2.711, 19.782], [-2.539, 2.92, 19.981], [-2.706, 8.784, 19.956], [-8.176, 8.511, 19.936], [5.571, 5.64, 19.956], [-0.356, 5.807, 19.981], [-6.045, 5.929, 19.941], [1.568, 6.997, 18.209], [-4.116, 7.004, 18.133], [-9.856, 7.036, 18.099], [-4.447, 4.154, 18.217], [-4.422, 9.866, 17.95], [1.305, 4.155, 18.234], [-2.891, 2.86, 17.907], [-2.864, 8.584, 17.855], [-8.562, 8.578, 17.856], [-5.686, 5.737, 17.86], [-5.683, 11.436, 17.848], [0.02, 5.708, 17.911], [-1.587, 4.44, 17.693], [-7.271, 4.45, 17.658], [4.123, 4.451, 17.682], [-1.287, 1.577, 17.755], [-1.265, 7.312, 17.725], [-6.977, 7.303, 17.563], [2.871, 5.845, 15.804], [-2.806, 5.851, 15.819], [-8.545, 5.858, 15.788], [-0.05, 2.981, 15.825], [-5.735, 2.99, 15.811], [-5.702, 8.72, 15.774], [-3.204, 2.778, 15.883], [-3.164, 8.46, 15.839], [2.469, 2.84, 15.849], [-5.314, 5.616, 15.852], [-11.094, 5.718, 15.834], [0.344, 5.643, 15.886], [-1.249, 1.613, 14.111], [-1.23, 7.312, 14.112], [-6.953, 7.31, 14.13], [-1.612, 4.458, 14.132], [-7.309, 4.457, 14.123], [4.096, 4.46, 14.115], [-5.705, 5.704, 13.803], [-0.011, 0.005, 13.791], [-0.004, 5.701, 13.806], [-2.851, 2.851, 13.804], [-2.838, 8.557, 13.794], [2.853, 2.855, 13.799], [-4.479, 4.072, 13.57], [-4.473, 9.798, 13.594], [1.222, 4.081, 13.568], [1.631, 6.927, 13.591], [-4.083, 6.94, 13.562], [-9.779, 6.939, 13.564], [-2.883, 5.56, 11.784], [-8.586, 5.56, 11.784], [2.82, 5.56, 11.784], [0.031, 8.416, 11.784], [-5.672, 8.416, 11.784], [0.031, 2.703, 11.784], [-2.467, 2.931, 11.784], [-2.467, 8.644, 11.784], [-8.171, 8.644, 11.784], [5.319, 5.788, 11.784], [-0.384, 5.788, 11.784], [-6.088, 5.788, 11.784], [1.616, 6.95, 10.038], [-4.088, 6.95, 10.038], [-9.791, 6.95, 10.038], [-4.469, 4.093, 10.038], [-4.469, 9.806, 10.038], [1.234, 4.093, 10.038], [-2.848, 2.852, 9.778], [-2.848, 8.566, 9.778], [-8.551, 8.566, 9.778], [-5.708, 5.71, 9.778], [5.698, 5.71, 9.778], [-0.005, 5.71, 9.778], [-1.613, 4.468, 9.465], [-7.317, 4.468, 9.465], [4.09, 4.468, 9.465], [-1.24, 1.611, 9.466], [-1.24, 7.324, 9.466], [-6.943, 7.324, 9.466], [2.893, 5.846, 7.699], [-2.81, 5.846, 7.699], [-8.513, 5.846, 7.699], [-0.042, 2.99, 7.7], [-5.745, 2.99, 7.7], [-5.745, 8.704, 7.7], [-3.213, 2.801, 7.757], [-3.213, 8.514, 7.757], [2.49, 2.801, 7.757], [-5.343, 5.659, 7.757], [-11.046, 5.659, 7.757], [0.36, 5.659, 7.757], [-1.3, 1.556, 5.961], [-1.3, 7.27, 5.961], [-7.003, 7.27, 5.961], [-1.552, 4.413, 5.962], [-7.255, 4.413, 5.962], [4.151, 4.413, 5.962], [-5.652, 5.733, 5.772], [-11.356, 5.733, 5.772], [0.051, 5.733, 5.772], [-2.902, 2.876, 5.772], [-2.902, 8.59, 5.772], [2.801, 2.876, 5.772], [-4.503, 4.08, 5.502], [-4.503, 9.793, 5.502], [1.2, 4.08, 5.502], [1.652, 6.936, 5.5], [-4.052, 6.936, 5.5], [-9.755, 6.936, 5.5], [7.312, 9.718, 22.443], [6.883, 7.413, 22.536], [5.656, 11.408, 21.823], [5.062, 9.171, 22.585], [4.455, 6.865, 22.475], [9.729, 10.273, 22.559], [3.41, 10.809, 22.599], [2.838, 8.559, 21.82], [7.898, 12.022, 22.556], [1.671, 12.634, 22.524], [1.129, 10.196, 22.446], [0.569, 7.953, 22.578], [0.208, 14.521, 22.525], [-0.414, 11.9, 21.833], [-1.171, 9.777, 22.553], [3.968, 13.064, 22.472], [-2.39, 13.904, 21.814], [-2.664, 11.653, 22.525], [2.46, 14.771, 21.81], [-5.267, 11.049, 21.794], [6.864, 10.935, 24.371], [6.326, 8.632, 24.451], [5.182, 12.625, 24.389], [4.613, 10.365, 24.494], [4.02, 8.079, 24.393], [9.168, 11.492, 24.451], [2.877, 12.081, 24.454], [2.327, 9.766, 24.392], [1.765, 7.505, 24.482], [1.144, 13.769, 24.491], [0.564, 11.514, 24.319], [0.035, 9.221, 24.454], [-0.54, 15.457, 24.499], [-1.158, 13.156, 23.93], [-1.713, 10.917, 24.494], [3.422, 14.372, 24.342], [8.611, 9.169, 24.338], [-3.392, 12.601, 24.496], [-4.018, 10.291, 23.907], [5.762, 6.314, 24.342], [7.274, 9.601, 26.393], [6.703, 7.316, 26.393], [5.562, 11.315, 26.393], [4.992, 9.03, 26.393], [4.422, 6.745, 26.393], [9.555, 10.172, 26.393], [3.281, 10.744, 26.393], [2.711, 8.458, 26.393], [7.844, 11.886, 26.393], [1.57, 12.458, 26.393], [1.0, 10.172, 26.393], [0.43, 7.887, 26.393], [-0.141, 14.172, 26.393], [-0.711, 11.886, 26.393], [-1.281, 9.601, 26.393], [3.852, 13.029, 26.393], [-2.422, 13.6, 26.393], [-2.992, 11.315, 26.393], [2.141, 14.743, 26.393], [-5.274, 10.744, 26.393], [6.893, 10.934, 28.397], [6.323, 8.649, 28.397], [5.182, 12.648, 28.397], [4.612, 10.363, 28.397], [4.042, 8.078, 28.397], [9.175, 11.506, 28.397], [2.901, 12.077, 28.397], [2.331, 9.792, 28.397], [1.76, 7.506, 28.397], [1.19, 13.791, 28.397], [0.62, 11.506, 28.397], [0.049, 9.22, 28.397], [-0.521, 15.505, 28.397], [-1.091, 13.22, 28.397], [-1.662, 10.934, 28.397], [3.471, 14.362, 28.397], [8.604, 9.22, 28.397], [-3.372, 12.648, 28.397], [-3.943, 10.363, 28.397], [5.753, 6.364, 28.397]]}, "structure_relaxed_by_DFT": {"cell_angstrom": [[5.703, 5.713, 0.0], [-11.406, 5.713, 0.0], [0.0, 0.0, 33.897]], "elements": ["Sr", "Sr", "Sr", "Sr", "Sr", "Sr", "O", "O", "O", "O", "O", "O", "O", "O", "O", "O", "O", "O", "Sn", "Sn", "Sn", "Sn", "Sn", "Sn", "O", "O", "O", "O", "O", "O", "Sr", "Sr", "Sr", "Sr", "Sr", "Sr", "O", "O", "O", "O", "O", "O", "O", "O", "O", "O", "O", "O", "Sn", "Sn", "Sn", "Sn", "Sn", "Sn", "O", "O", "O", "O", "O", "O", "Sr", "Sr", "Sr", "Sr", "Sr", "Sr", "O", "O", "O", "O", "O", "O", "O", "O", "O", "O", "O", "O", "Sn", "Sn", "Sn", "Sn", "Sn", "Sn", "O", "O", "O", "O", "O", "O", "Sr", "Sr", "Sr", "Sr", "Sr", "Sr", "O", "O", "O", "O", "O", "O", "O", "O", "O", "O", "O", "O", "Sn", "Sn", "Sn", "Sn", "Sn", "Sn", "O", "O", "O", "O", "O", "O", "Co", "Co", "Co", "Co", "Co", "Co", "Co", "Co", "Co", "Co", "Co", "Co", "Co", "Co", "Co", "Co", "Co", "Co", "Co", "Co", "Co", "Co", "Co", "Co", "Co", "Co", "Co", "Co", "Co", "Co", "Co", "Co", "Co", "Co", "Co", "Co", "Co", "Co", "Co", "Co", "Co", "Co", "Co", "Co", "Co", "Co", "Co", "Co", "Co", "Co", "Co", "Co", "Co", "Co", "Co", "Co", "Co", "Co", "Co", "Co", "Co", "Co", "Co", "Co", "Co", "Co", "Co", "Co", "Co", "Co", "Co", "Co", "Co", "Co", "Co", "Co", "Co", "Co", "Co", "Co"], "positions_angstrom": [[-2.853, 5.632, 19.825], [-8.509, 5.681, 19.618], [2.979, 5.572, 19.821], [-0.13, 8.526, 19.836], [-5.671, 8.535, 19.597], [0.028, 2.688, 19.842], [-2.539, 2.924, 19.971], [-2.743, 8.792, 19.891], [-8.19, 8.477, 19.879], [5.646, 5.604, 19.893], [-0.299, 5.824, 19.972], [-6.025, 5.909, 19.876], [1.65, 6.948, 18.164], [-4.062, 6.969, 18.084], [-9.803, 7.0, 18.01], [-4.47, 4.119, 18.191], [-4.448, 9.832, 17.856], [1.269, 4.118, 18.212], [-2.865, 2.874, 17.917], [-2.844, 8.592, 17.825], [-8.546, 8.589, 17.833], [-5.677, 5.742, 17.832], [-5.679, 11.444, 17.822], [0.031, 5.726, 17.92], [-1.614, 4.501, 17.684], [-7.293, 4.493, 17.594], [4.094, 4.498, 17.659], [-1.225, 1.636, 17.739], [-1.201, 7.371, 17.708], [-6.933, 7.343, 17.502], [2.87, 5.862, 15.821], [-2.791, 5.853, 15.832], [-8.551, 5.872, 15.785], [-0.045, 2.998, 15.847], [-5.714, 2.995, 15.821], [-5.686, 8.734, 15.756], [-3.178, 2.798, 15.873], [-3.151, 8.447, 15.808], [2.472, 2.868, 15.823], [-5.292, 5.61, 15.824], [-11.105, 5.727, 15.803], [0.343, 5.651, 15.874], [-1.234, 1.636, 14.089], [-1.213, 7.328, 14.087], [-6.948, 7.32, 14.109], [-1.613, 4.476, 14.11], [-7.309, 4.469, 14.102], [4.091, 4.478, 14.088], [-5.7, 5.709, 13.802], [-0.011, 0.015, 13.785], [0.002, 5.708, 13.809], [-2.844, 2.861, 13.809], [-2.831, 8.562, 13.791], [2.854, 2.865, 13.798], [-4.469, 4.081, 13.544], [-4.465, 9.811, 13.573], [1.227, 4.094, 13.54], [1.636, 6.937, 13.582], [-4.088, 6.955, 13.534], [-9.779, 6.95, 13.544], [-2.883, 5.56, 11.784], [-8.586, 5.56, 11.784], [2.82, 5.56, 11.784], [0.031, 8.416, 11.784], [-5.672, 8.416, 11.784], [0.031, 2.703, 11.784], [-2.467, 2.931, 11.784], [-2.467, 8.644, 11.784], [-8.171, 8.644, 11.784], [5.319, 5.788, 11.784], [-0.384, 5.788, 11.784], [-6.088, 5.788, 11.784], [1.616, 6.95, 10.038], [-4.088, 6.95, 10.038], [-9.791, 6.95, 10.038], [-4.469, 4.093, 10.038], [-4.469, 9.806, 10.038], [1.234, 4.093, 10.038], [-2.848, 2.852, 9.778], [-2.848, 8.566, 9.778], [-8.551, 8.566, 9.778], [-5.708, 5.71, 9.778], [5.698, 5.71, 9.778], [-0.005, 5.71, 9.778], [-1.613, 4.468, 9.465], [-7.317, 4.468, 9.465], [4.09, 4.468, 9.465], [-1.24, 1.611, 9.466], [-1.24, 7.324, 9.466], [-6.943, 7.324, 9.466], [2.893, 5.846, 7.699], [-2.81, 5.846, 7.699], [-8.513, 5.846, 7.699], [-0.042, 2.99, 7.7], [-5.745, 2.99, 7.7], [-5.745, 8.704, 7.7], [-3.213, 2.801, 7.757], [-3.213, 8.514, 7.757], [2.49, 2.801, 7.757], [-5.343, 5.659, 7.757], [-11.046, 5.659, 7.757], [0.36, 5.659, 7.757], [-1.3, 1.556, 5.961], [-1.3, 7.27, 5.961], [-7.003, 7.27, 5.961], [-1.552, 4.413, 5.962], [-7.255, 4.413, 5.962], [4.151, 4.413, 5.962], [-5.652, 5.733, 5.772], [-11.356, 5.733, 5.772], [0.051, 5.733, 5.772], [-2.902, 2.876, 5.772], [-2.902, 8.59, 5.772], [2.801, 2.876, 5.772], [-4.503, 4.08, 5.502], [-4.503, 9.793, 5.502], [1.2, 4.08, 5.502], [1.652, 6.936, 5.5], [-4.052, 6.936, 5.5], [-9.755, 6.936, 5.5], [7.378, 9.755, 22.646], [6.902, 7.389, 22.773], [5.684, 11.435, 21.832], [5.095, 9.196, 22.81], [4.541, 6.893, 22.712], [9.756, 10.234, 22.789], [3.463, 10.809, 22.821], [2.897, 8.573, 21.832], [7.936, 12.036, 22.779], [1.675, 12.614, 22.758], [1.188, 10.238, 22.642], [0.635, 7.954, 22.788], [0.09, 14.35, 22.612], [-0.402, 11.89, 21.794], [-1.177, 9.78, 22.791], [4.041, 13.118, 22.71], [-2.373, 13.889, 21.798], [-2.822, 11.479, 22.608], [2.476, 14.747, 21.788], [-5.255, 11.025, 21.784], [6.638, 10.678, 24.629], [6.101, 8.357, 24.758], [4.977, 12.342, 24.659], [4.386, 10.102, 24.844], [3.774, 7.836, 24.659], [8.955, 11.223, 24.755], [2.649, 11.828, 24.762], [2.112, 9.501, 24.632], [1.536, 7.244, 24.829], [0.886, 13.542, 24.79], [0.29, 11.298, 24.588], [-0.205, 8.957, 24.751], [-0.728, 15.166, 24.798], [-1.358, 12.916, 23.867], [-1.954, 10.705, 24.797], [3.13, 14.166, 24.622], [8.435, 8.855, 24.599], [-3.566, 12.324, 24.788], [-4.209, 10.06, 23.898], [5.593, 5.991, 24.638], [7.165, 9.459, 26.791], [6.595, 7.174, 26.791], [5.454, 11.173, 26.791], [4.884, 8.888, 26.791], [4.314, 6.603, 26.791], [9.446, 10.03, 26.791], [3.173, 10.602, 26.791], [2.602, 8.316, 26.791], [7.735, 11.744, 26.791], [1.462, 12.316, 26.791], [0.892, 10.03, 26.791], [0.321, 7.745, 26.791], [-0.249, 14.03, 26.791], [-0.819, 11.744, 26.791], [-1.39, 9.459, 26.791], [3.743, 12.887, 26.791], [-2.53, 13.458, 26.791], [-3.101, 11.173, 26.791], [2.032, 14.601, 26.791], [-5.382, 10.602, 26.791], [6.785, 10.792, 28.794], [6.215, 8.507, 28.794], [5.074, 12.506, 28.794], [4.504, 10.221, 28.794], [3.933, 7.936, 28.794], [9.066, 11.364, 28.794], [2.793, 11.935, 28.794], [2.222, 9.65, 28.794], [1.652, 7.364, 28.794], [1.082, 13.649, 28.794], [0.511, 11.364, 28.794], [-0.059, 9.078, 28.794], [-0.629, 15.363, 28.794], [-1.2, 13.078, 28.794], [-1.77, 10.792, 28.794], [3.363, 14.22, 28.794], [8.496, 9.078, 28.794], [-3.481, 12.506, 28.794], [-4.051, 10.221, 28.794], [5.644, 6.222, 28.794]]}, "run_times": ["search of a film's placings with PET-MAD (200 atoms): 203 s on 16 vCPUs (AMD EPYC).", "r²SCAN+rVV10 relaxation of a slab (200 atoms): 2,233 s on 60 vCPUs (AMD EPYC).", "r²SCAN+rVV10 relaxation of a slab, 5 runs (80 to 120 atoms): 127 to 4,864 s each on 16 vCPUs (AMD EPYC, Intel Xeon).", "r²SCAN+rVV10 levels of a slab (200 atoms): 402 s on 60 vCPUs (Intel Xeon)."]}